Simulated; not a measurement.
{"formula": "SrMgZnGa2", "space_group": "I-4m2", "property": "optical response and colour of a metal", "method": {"name": "r²SCAN", "program": "dft", "known_error": "In our tests on 21 metals, its reflectance near 633 nm missed the measured one by 4 percentage points in the median, but by 19 to 28 in copper, TiN and AuAl₂, and in an earlier test by 38 in VN."}, "notes": ["The spectrum is that of independent particles, without local fields or spin–orbit coupling. The free electrons' damping isn't calculated, but taken as 0.1 eV. The transitions between bands are smeared by 0.1 eV, and their lifetimes, which would smooth peaks and dips, are left out.", "A reflectance is a flat surface's at normal incidence, and the colour is that of its mirror reflection in daylight. They and ε are means over polarisations. The film is free-standing and has that mean ε, and the sunlight is AM1.5G. The sphere is far smaller than the wavelength, and a value for a range is a mean over photon energy. The dip is the lowest clear local minimum from 390 to 750 nm, and its place is only rough.", "The lowest plasmon is taken as the first energy at which ε₁ rises through zero with an ε₂ under 2, or under 5 if that zero is sharp. The strongest peak of energy loss can lie far higher. Over 8 eV ε₁ often grazes zero, so the plasmon can be many eV wide, and another zero could have counted. Its energy hasn't been tested against measurement."], "structure": {"cell": {"a": 4.413, "c": 11.246}, "sites": [["Sr", "2a", 0, 0, 0], ["Mg", "2c", 0, 0.5, 0.25], ["Zn", "2d", 0, 0.5, 0.75], ["Ga", "4e", 0, 0, 0.3881]], "relaxed_in": "r²SCAN", "starting_structure": "a calculated one from the Open Quantum Materials Database"}, "values": {"unscreened_plasma_energy_of_free_electrons_eV": 5.48, "least_unscreened_plasma_energy_over_polarisations_eV": 4.97, "polarisation_of_plasmon_and_onset": "along c", "lowest_plasmon_eV": 12.16, "interband_onset_eV": null, "reflectance_percent": {"450 nm": 54, "550 nm": 58, "633 nm": 51, "650 nm": 48}, "permittivity_at_633_nm": {"ε1": 6.8, "ε2": 20}, "dip_in_reflectance": {"wavelength_nm": 700, "reflectance_percent": 43}, "interband_ε2": {"0.5 eV": 25, "0.75 eV": 18, "1 eV": 13, "1.25 eV": 12, "1.5 eV": 14, "2 eV": 21, "3 eV": 11, "5 eV": 4.4}, "colour_CIELAB": {"L*": 80, "a*": -7, "b*": 2, "C*": 7}, "sunlight_absorbed_by_an_opaque_piece_percent": 42, "daylight_through_a_10_nm_film_percent": 20, "width_of_hyperbolic_range_eV": 0.0, "absorption_of_a_small_sphere_in_water_um2_per_um3": {"400 to 700 nm": 17, "700 to 1350 nm": 8.3}, "mean_interband_ε2_from_800_to_2500_nm": 15}, "ground_state": {"method": "r²SCAN", "program": "dft", "energy_above_hull_meV_per_atom": 24, "magnetic_order": "none"}, "notes_on_the_results": {"notes": ["The free electrons' plasma energy is 5.48 eV (5.0 across c and 6.4 along c). The plasmon is given for light polarised along c, where the crystal conducts best. That polarisation's ε₁ first rises through zero at 1.71 eV, but with an ε₂ of 14 that is too damped to count as a plasmon. The lowest zero that is sharp, or has little loss, is the plasmon at 12.16 eV.", "Up to 8 eV, the mean ε₂ of the transitions between bands has local peaks of 23 at 2.2 eV and 14 at 3.6 eV. For light polarised along c, the ε₂ of the transitions between bands is already over 1 at 0.3 eV, the lowest energy that is looked at, so no onset is given. A clear window, in which it stays under 1 just above the plasmon, is looked for only where the plasmon lies under 5 eV.", "At 633 nm, by axis, ε is 11 + 20i across c and −1.2 + 21i along c. Depending on the polarisation, it reflects 48% across c and 56% along c, a contrast of 7 points by the unrounded values.", "Between 0.5 and 5 eV, a small sphere of it in water absorbs with its most prominent peak at 1.64 eV, where its cross-section for each volume is 12 μm² per μm³ and ε is −2.2 + 12i for the polarisation that absorbs most. By 5 eV that cross-section has risen further, to 111. The sphere's plasmon needs ε₁ near −3.5 and a small ε₂.", "From 1.26 eV to 1.70 eV, ε₁ is negative for one polarisation and positive for another, and that is the widest of several such stretches. But to count as hyperbolic it has to be larger in size than ε₂ in both, and no such range is 0.05 eV wide. Within that stretch it comes nearest at 1.44 eV, where ε is 3.2 + 16i across c and −11 + 13i along c."]}, "run_times": {"this_property": ["r²SCAN single point with independent-particle optics (5 atoms, 576 k-points, 67 bands, k·p interpolation between the k-points): 66 s on 4 vCPUs (AMD EPYC)."]}}